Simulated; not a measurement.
{"formula": "ZrOSe", "space_group": "P2_13", "property": "Raman spectrum", "method": {"name": "harmonic modes at Γ, from force constants, Born charges and Raman tensors by perturbation theory in r²SCAN, with Placzek's formula for a powder's areas at 532 nm and 300 K, off resonance", "program": "The DFT code, with our own scripts for the modes, their symmetries and their areas", "known_error": "In our tests on 40 insulators, half of 110 measured Raman lines were met within 1.4%, and nine in ten within 7%; the line of largest area was the one that is measured strongest in 8 of 10 crystals (whose spectra we took from memory), and no efficiency was set against a measured one."}, "notes": ["Strongest means of largest area. Widths aren't calculated, and a narrow line may stand taller.", "Only a few kinds of bond are examined in naming a mode's motion, so it may also stretch others.", "The remaining notes are on the crystal's structure and ground state.", "The gap in r²SCAN is typically 20 to 30% too narrow, by our tests."], "caution": "Some of these results are doubtful; see the notes after them.", "structure": {"cell": {"a": 5.845}, "sites": [["Zr", "4a", 0.0779, 0.0779, 0.0779], ["O", "4a", 0.6504, 0.6504, 0.6504], ["Se", "4a", 0.3413, 0.3413, 0.3413]], "relaxed_in": "r²SCAN", "starting_structure": "a calculated one from the Materials Project"}, "values": {"lines_allowed_by_symmetry": 14, "strongest_line_cm-1": 145, "strongest_line_percent_of_area": 33, "strongest_line_efficiency_1e-9_per_cm_per_sr": 1100, "total_efficiency_1e-9_per_cm_per_sr": 3500, "lines": [{"frequency_cm-1": 136, "symmetry": "E", "area_percent_of_strongest": 28, "kinetic_energy_and_motion": "Zr 89%"}, {"frequency_cm-1": 145, "symmetry": "A", "area_percent_of_strongest": 100, "kinetic_energy_and_motion": "Se 49%, Zr 49%"}, {"frequency_cm-1": 149, "symmetry": "T", "area_percent_of_strongest": 4, "kinetic_energy_and_motion": "Se 52%, Zr 47%"}, {"frequency_cm-1": 155, "symmetry": "E", "area_percent_of_strongest": 1, "kinetic_energy_and_motion": "Se 94%"}, {"frequency_cm-1": 166, "symmetry": "T", "area_percent_of_strongest": 22, "kinetic_energy_and_motion": "Se 90%"}, {"frequency_cm-1": 170, "symmetry": "T", "area_percent_of_strongest": 1, "kinetic_energy_and_motion": "Se 62%, Zr 33%"}, {"frequency_cm-1": 211, "symmetry": "A", "area_percent_of_strongest": 48, "kinetic_energy_and_motion": "Zr 51%, Se 49%"}, {"frequency_cm-1": 225, "symmetry": "T", "area_percent_of_strongest": 28, "kinetic_energy_and_motion": "Zr 65%, Se 34%"}, {"frequency_cm-1": 253, "symmetry": "T", "area_percent_of_strongest": 5, "kinetic_energy_and_motion": "Zr 76%, O 18%"}, {"frequency_cm-1": 289, "symmetry": "A", "area_percent_of_strongest": 7, "kinetic_energy_and_motion": "O 98%"}, {"frequency_cm-1": 326, "symmetry": "T", "area_percent_of_strongest": 4, "kinetic_energy_and_motion": "O 71%, Zr 18%"}, {"frequency_cm-1": 442, "symmetry": "E", "area_percent_of_strongest": 43, "kinetic_energy_and_motion": "O 93%; stretches Zr–O"}, {"frequency_cm-1": 452, "symmetry": "T", "area_percent_of_strongest": "<1", "kinetic_energy_and_motion": "O 93%; stretches Zr–O"}, {"frequency_cm-1": 521, "symmetry": "T", "area_percent_of_strongest": 14, "kinetic_energy_and_motion": "O 96%; stretches Zr–O"}], "optical_modes_by_where_symmetry_allows_them": {"Raman": "3A + 3E", "Raman and infrared": "8T"}, "mean_electronic_permittivity": 8.21}, "ground_state": {"method": "r²SCAN", "program": "dft", "energy_above_hull_meV_per_atom": 34, "magnetic_order": "none"}, "notes_on_the_results": {"notes": ["In the vibration at 145 cm⁻¹, with the largest move of an atom taken as 0.1 Å, the first-order changes of length include +0.02 Å for Zr–O (2.12 Å long) and −0.07 to −0.01 Å for Zr–Se (2.67 to 2.85 Å long, and changing most at 2.85).", "With a least direct gap of only 2.97 eV in r²SCAN, the Raman strengths are rough, and in our test a gap of 1.2 eV gave ZnO the wrong strongest line. They grow fast as a gap narrows, so any error in the gap shows in them, and a laser of 2.33 eV that is near the real gap, or above it, gives other strengths, by resonance.", "Polar modes are given at their transverse frequencies, with only the Raman area that is scattered within about 15 cm⁻¹ of those. Their longitudinal and oblique waves scatter at other frequencies, up to 571 cm⁻¹, and are left out of the lines, the total and the shares.", "A separate calculation of its harmonic spectrum, by frozen waves, found no imaginary mode at its own wavevectors.", "The remaining notes are on the crystal's structure and ground state.", "An estimate puts this formula's other structure higher. It rests on a stored DFT result in the DFT code's r²SCAN+rVV10, shifted by a fit to the scale of the DFT code's r²SCAN. Only the shift depends on a structure that a learned potential relaxed."]}, "run_times": {"this_property": ["r²SCAN DFPT Γ-point phonons, permittivity and Born charges with their ground state (12 atoms, 5×5×5 k-mesh, further k-points of its own for the field's response): 74 s on 4 vCPUs (AMD EPYC 9R45).", "r²SCAN DFPT Raman tensors and χ⁽²⁾ with their ground state (12 atoms, 4×4×4 k-mesh, further k-points of its own for the field's response): 25 s on 16 vCPUs (AMD EPYC).", "Together these used 12 vCPU-minutes."]}}